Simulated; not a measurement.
{"formula": "Rb2NaOBr", "space_group": "P4/mmm", "property": "Bader charges", "method": {"name": "r²SCAN+rVV10, with Bader's analysis of the density", "program": "our DFT code", "known_error": "In our tests on over 100 crystals, our DFT code's and VASP's mean charges of an element differed by 0.01 e in the median, and by about 0.3 e at most, in perchlorates, where our DFT code's match a calculation with all the electrons."}, "notes": ["A Bader charge is not an oxidation state: in a salt it's usually smaller, and in an alloy it also counts how the atoms share the space.", "Our own script averages the atoms' charges, and gives any maximum of the density on a bond between two like atoms of a non-metal or metalloid to those atoms.", "The remaining notes are on the crystal's structure and ground state.", "The gap in r²SCAN+rVV10 is typically 20 to 30% too narrow, by our tests."], "values": {"mean_charges_e": {"Rb": 0.78, "Na": 0.83, "O": -1.55, "Br": -0.85}, "mean_basin_volumes_Å3": {"Rb": 28.5, "Na": 11.9, "O": 23.2, "Br": 46.0}}, "structure": {"cell": {"a": 5.598, "c": 4.406}, "sites": [["Rb", "2e", 0, 0.5, 0.5], ["Na", "1a", 0, 0, 0], ["O", "1b", 0, 0, 0.5], ["Br", "1c", 0.5, 0.5, 0]], "relaxed_in": "r²SCAN+rVV10", "starting_structure": "a calculated one from the Alexandria database"}, "ground_state": {"method": "r²SCAN+rVV10", "program": "our DFT code", "energy_above_hull_meV_per_atom": 61, "magnetic_order": "none"}, "run_times": {"this_property": ["Our DFT code, r²SCAN+rVV10 single point with Bader charges (5 atoms, 300 k-points): 10 s on 4 vCPUs (Intel Xeon)."]}}